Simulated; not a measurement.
{"formula": "NpS2Cl2", "space_group": "C2/m", "property": "Mössbauer parameters", "of": {"nucleus": "237Np"}, "method": {"name": "r²SCAN+rVV10", "program": "dft", "known_error": "In our tests its isomer shifts missed 6 measured ones by 6 mm/s on average, of a range of 92."}, "notes": ["The parameters are for atoms at rest. They are calculated with harder PAW data than usual. Velocities are for the γ ray of 59.54 keV. The coupling is eQVzz, for the ground level's tabulated quadrupole moment Q of +3886 mb (Stone, IAEA, INDC(NDS)-0833, 2021).", "The isomer shift is against NpAl₂, from the density at the nucleus by a straight line that is fitted to the measured shifts of 6 sites. So few sites, of which only one is in a metal, make the known error itself unsure. The one of Np(VI) was missed by 16 mm/s when it was left out of the fit. We haven't compared this nucleus's calculated couplings with measured ones.", "Spin–orbit coupling is left out, which can move the gradients at and beside Np. In our tests it moved some heavy elements' by next to nothing, and Bi's in Bi₂Se₃ by over half.", "The gradients are those of the magnetic state, whose order, uneven filling of the orbitals or slight distortion can give a site a gradient or an asymmetry that the structure's symmetry forbids.", "The remaining notes are on the crystal's structure and ground state.", "A partly filled 5f shell has several states in r²SCAN, and a calculation can end in one that is up to 0.1 eV per atom above the lowest, with another gap and another ranking of the magnetic orders.", "The ground state's moments on neptunium are the spins alone, without the orbital moments that spin–orbit coupling brings. The real moments on neptunium, and their order, may be quite different, or they may vanish.", "r²SCAN puts the filled 5f levels of neptunium too high and the empty ones too low, so the real gap may be much wider than r²SCAN's, as it was by 1.5 to 2 eV in our tests of three dioxides.", "r²SCAN+rVV10 can choose the wrong magnetic order, or give one to a crystal that really has none."], "caution": "The crystal's structure or ground state is in some doubt; see the notes after the results.", "structure": {"cell": {"a": 6.743, "b": 12.81, "c": 6.656, "beta": 113.45}, "sites": [["Np", "4g", 0, 0.1473, 0], ["S", "4i", 0.1297, 0, 0.3303], ["S", "4i", 0.3264, 0, 0.1623], ["Cl", "8j", 0.2351, 0.2002, 0.7565]], "relaxed_in": "r²SCAN+rVV10", "starting_structure": "a calculated one from the Alexandria database"}, "values": {"sites": {"Np": {"isomer_shift_mm_per_s": 6, "quadrupole_coupling_mm_per_s": null}}}, "ground_state": {"method": "r²SCAN+rVV10", "program": "dft", "energy_above_hull_meV_per_atom": 58, "magnetic_order": "antiferromagnetic"}, "notes_on_the_results": {"notes": ["At Np the calculation gives a quadrupole coupling eQVzz of +25.71 mm/s, from Vzz = +13.1 at 40° to its shortest bond (to Cl) and η = 0.82, with Vzz in 10²¹ V/m².", "No quadrupole coupling is given as a value, since the f shell may be partly filled, and this calculation can't be relied on for which of its orbitals are filled.", "No hyperfine field is given, since at Np it usually comes mostly from the 5f electrons' orbital moment, which needs spin–orbit coupling.", "The remaining notes are on the crystal's structure and ground state.", "In its magnetic order, a distortion strains the crystal by up to 0.2% and shifts atoms by up to 0.04 Å, which is averaged out in the structure that is given."]}, "run_times": {"this_property": ["r²SCAN+rVV10 single point with electric field gradients (20 atoms, 96 k-points, spin-polarised, 800 eV cutoff): 7.4 min on 16 vCPUs (AMD EPYC)."]}}